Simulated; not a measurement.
{"formula": "CoPdBr4", "space_group": "C2/c", "property": "effective masses", "method": {"name": "r²SCAN+U+rVV10 without spin–orbit coupling or phonons, as the bare bands' conductivity masses, averaged over each edge's carriers at 300 K", "program": "The DFT code and BoltzTraP2 26.3.1"}, "notes": ["A carrier's mass is the harmonic mean over directions.", "The distance to the next band is the least at one k-point, among the states within 0.1 eV of the edge.", "The moments are held in their order, which a real crystal may have lost at 300 K. Another order, even of nearly the same energy, can halve or double a heavy mass.", "These masses can depend strongly on the U, and with the same U two codes differed by a quarter in one of our tests. Real carriers in such a crystal may hop as small polarons, which are left out.", "The remaining notes are on the crystal's structure and ground state.", "In our tests on five chlorides and bromides, the gap in r²SCAN with a U was up to 1.5 eV too narrow.", "r²SCAN+U+rVV10 can choose the wrong magnetic order, or give one to a crystal that really has none."], "caution": "Some of these results are doubtful; see the notes after them.", "structure": {"cell": {"a": 7.139, "b": 14.398, "c": 6.979, "beta": 119.56}, "sites": [["Co", "4e", 0, 0.063, 0.25], ["Pd", "4e", 0, 0.5592, 0.25], ["Br", "8f", 0.2331, 0.0617, 0.6963], ["Br", "8f", 0.2483, 0.1796, 0.226]], "relaxed_in": "r²SCAN+U+rVV10 (U = 2.3 eV on Co)", "starting_structure": "a calculated one from the Alexandria database"}, "values": {"electron_mass_mₑ": 1.4, "electron_masses_by_direction_mₑ": {"at 6° from a": 0.68, "along b": 2.3, "at 6° from the normal to the ab plane": 5.0}, "electron_mass_within_layers_mₑ": 1.2, "electron_density_of_states_mass_mₑ": 2.8, "effective_density_of_conduction_states_at_300_K_per_cm3": 1.1e+20, "distance_to_the_next_conduction_band_of_its_spin_eV": 0.03, "hole_mass_mₑ": 3.8, "hole_masses_by_direction_mₑ": {"at 9° from the normal to the ab plane": 1.7, "at 9° from a": 8.3, "along b": 14}, "hole_mass_within_layers_mₑ": 2.8, "hole_density_of_states_mass_mₑ": 7.1, "effective_density_of_valence_states_at_300_K_per_cm3": 4.7e+20, "distance_to_the_next_valence_band_of_its_spin_eV": 0.01}, "ground_state": {"method": "r²SCAN+U+rVV10", "program": "dft", "energy_above_hull_meV_per_atom": 36, "magnetic_order": "antiferromagnetic"}, "notes_on_the_results": {"notes": ["The gap of these bands, 1.19 eV, is well under HSE06's, 2.30, but HSE06 can overstate the gaps of such compounds, so either may be the nearer.", "The magnetic cell is twice as large as the crystal's primitive cell. That folds the bands, so the next band can be the same one, brought from another wavevector."], "on_the_method": {"known_error": "We have no test on magnets or on bands as narrow as its holes', whose masses depend strongly on the functional and the U, and whose real carriers often hop as small polarons."}}, "run_times": {"this_property": ["r²SCAN+U+rVV10 single point with band energies, 9 runs (24 atoms, 64 k-points, spin-polarised): from 43 s (bands at 46 k-points) to 2.6 min (bands at 160 k-points) on 16 vCPUs (Intel Xeon), summing to 14 min.", "BoltzTraP2, band interpolation and Boltzmann transport (24 atoms, 24 bands, 651 irreducible k-points): 43 s on 4 vCPUs (Intel Xeon).", "Together these used 3.9 vCPU-hours."]}}